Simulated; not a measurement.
{"formula": "MgPt5Zn4", "space_group": "P4/mmm", "property": "relaxed structure and formation energy", "method": {"name": "r²SCAN", "program": "our DFT code", "known_error": "On alloys and other crystals with few anions or none in our tests, it missed measured formation enthalpies by 0.05 eV per atom and volumes by 1.5% on average. Its competing phases and elements may have used any of our builds. Put on one zero, their energies agreed within 0.13 meV per atom in nine of ten, but about one magnetic run in fifty ended in another state."}, "notes": ["A learned potential took the relaxation's first steps, and DFT finished it. No distortion of lower symmetry was looked for, except any that an order of spins or orbitals brings, so the crystal may be unstable against one.", "The values with spin–orbit coupling rest on a further run, with no atom moved. All the others leave it out. In our tests on six compounds, our DFT code and VASP differed by 0.01 eV per atom on average in the coupling's effect on the formation energy.", "The hull is built from a list of measured and predicted phases of these elements, in the same method. Most of those were relaxed by a learned potential and then loosely by DFT, which in a few left the potential's cell as it was.", "In our tests the cohesive energies of 22 transition metals missed by 0.4 eV per atom on average, and a compound carries its elements' errors in proportion.", "The states at the Fermi level are averaged over about 0.1 eV.", "A label such as Pt1 counts that element's sites, in the structure's order.", "The formation energy is relative to hcp Mg, fcc Pt and hcp Zn.", "Our list of phases has no other structure of this formula, so none was compared."], "values": {"formation_energy_eV_per_atom": -0.689, "energy_above_hull_meV_per_atom": 6, "cohesive_energy_eV_per_atom": 4.29, "band_gap_eV": 0.0, "states_at_fermi_level_per_eV_per_atom": 0.2, "unenhanced_sommerfeld_coefficient_mJ_per_K2_per_mol_of_atoms": 0.48, "density_g_per_cm3": 14.55, "volume_Å3_per_atom": 14.4, "magnetic_order": "none", "formation_energy_with_spin_orbit_eV_per_atom": -0.655, "band_gap_with_spin_orbit_eV": 0.0, "states_at_fermi_level_with_spin_orbit_per_eV_per_atom": 0.21, "dimensions_of_bonding": 3, "is_polar": false, "nearest_neighbours_Å": {"Pt–Zn": 2.65, "Mg–Pt": 2.76}, "neighbours": {"Mg": "8 Pt at 2.76 Å and 4 Mg at 2.88 Å [cuboctahedron]", "Pt1": "8 Zn at 2.66 Å and 4 Pt at 2.88 Å [cuboctahedron]", "Pt2": "4 Zn at 2.65 Å, 4 Mg at 2.76 Å and 4 Pt at 2.88 Å [cuboctahedron]", "Pt3": "8 Zn at 2.66 Å and 4 Pt at 2.88 Å [cuboctahedron]", "Zn1": "8 Pt (4 at 2.65 and 4 at 2.66 Å) and 4 Zn at 2.88 Å [cuboctahedron]", "Zn2": "8 Pt at 2.66 Å and 4 Zn at 2.88 Å [cuboctahedron]"}, "shortest_distances_of_other_pairs_Å": {"Mg–Zn": 3.55}, "lowest_mixture_of_other_formulas": [{"formula": "MgPt6Zn5", "space_group": "Immm", "share_of_atoms": 0.6, "formation_energy_eV_per_atom": -0.684, "structure_is_from": "Alexandria"}, {"formula": "MgPt4Zn3", "space_group": "I4/mmm", "share_of_atoms": 0.4, "formation_energy_eV_per_atom": -0.71, "structure_is_from": "Alexandria"}], "energy_above_that_mixture_meV_per_atom": 6}, "structure": {"cell": {"a": 2.877, "c": 17.393}, "sites": [["Mg", "1a", 0, 0, 0], ["Pt", "1d", 0.5, 0.5, 0.5], ["Pt", "2h", 0.5, 0.5, 0.1069], ["Pt", "2h", 0.5, 0.5, 0.3026], ["Zn", "2g", 0, 0, 0.2043], ["Zn", "2g", 0, 0, 0.4013]], "relaxed_in": "r²SCAN", "before_relaxation": {"source": "a calculated one from the Alexandria database", "space_group": "P4/mmm", "cell": {"a": 2.888, "c": 17.815}, "sites": [["Mg", "1a", 0, 0, 0], ["Pt", "1d", 0.5, 0.5, 0.5], ["Pt", "2h", 0.5, 0.5, 0.1058], ["Pt", "2h", 0.5, 0.5, 0.3025], ["Zn", "2g", 0, 0, 0.2042], ["Zn", "2g", 0, 0, 0.4013]]}}, "notes_on_the_results": {"notes": ["The relaxed crystal is itself among the listed phases, one from Alexandria.", "No lower state came from starting with parallel spins."]}, "run_times": {"relaxation_and_ground_state": ["The learned potential PET-MAD, first guess at the structure, which DFT may not use (10 atoms): 10 s on 4 vCPUs (AMD EPYC).", "Our DFT code, r²SCAN single point, 5 runs (10 atoms): from 9 s (242 k-points, light settings) to 18 s (576 k-points) on 4 vCPUs (AMD EPYC), summing to 69 s.", "Our DFT code, r²SCAN relaxation (10 atoms, 324 k-points, 7 steps): 11 s on 16 vCPUs (AMD EPYC).", "Our DFT code, r²SCAN single point with band energies (10 atoms, 392 k-points, bands at 175 k-points): 11 s on 16 vCPUs (AMD EPYC).", "Our DFT code, r²SCAN single point with density of states (10 atoms, 162 k-points, 1,296-point k-mesh for the density of states): 20 s on 4 vCPUs (AMD EPYC).", "Our DFT code, r²SCAN+SOC single point with density of states (10 atoms, 162 k-points, 1,296-point k-mesh for the density of states): 27 s on 16 vCPUs (AMD EPYC).", "Together these used 20 vCPU-minutes."]}}